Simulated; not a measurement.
{"formula": "As2Te3", "space_group": "C2/m", "property": "point defect", "of": {"defect": "I on Te's site", "site": ["Te", "4i", 0.2787, 0, 0.336]}, "method": {"name": "r²SCAN+rVV10 supercell at one k-point, searched from several starting structures in PBEsol, corrected for its size, and set against HSE06's band edges, with the energies of the states that are stable or nearly so from a larger supercell of 100 atoms", "program": "VASP 6.6.1, with our DFT code for the band edges and the permittivity, and pydefect 0.10.1 for the correction", "known_error": "Twenty donors' levels were 0.15 eV from measured ones on average, but the seven deeper than 0.1 eV were 0.4 off and the worst 1.4; formation energies were 0.5 eV off for Schottky and Frenkel pairs, nearly all in halides, and a like calculation of neutral oxygen vacancies was 0.8 eV off; those tests had no larger supercell."}, "notes": ["I₂ is taken as no richer than at 1000 K and 1 bar, and all else is at 0 K.", "Only the nearest neighbours are listed, so longer bonds may be left out. An element's sites are numbered in the order in which the structure lists them.", "The remaining notes are on the crystal's structure and ground state.", "Without spin–orbit coupling, a narrow gap in r²SCAN+rVV10 of a compound of Sb, Te, Hg or Tl can be too wide as well as too narrow.", "With spin–orbit coupling a gap in r²SCAN+rVV10 is usually too narrow, so it needn't be nearer the real one than the gap without."], "structure": {"cell": {"a": 14.624, "b": 4.022, "c": 9.994, "beta": 94.77}, "sites": [["As", "4i", 0.1179, 0, 0.4386], ["As", "4i", 0.295, 0, 0.8586], ["Te", "4i", 0.1284, 0, 0.9681], ["Te", "4i", 0.2787, 0, 0.336], ["Te", "4i", 0.465, 0, 0.712]], "relaxed_in": "r²SCAN+rVV10", "starting_structure": "a measured one from the Crystallography Open Database"}, "values": {"host_band_gap_eV": 0.76, "stable_charges": [1, -1], "further_charges_may_be_stable": true, "transition_levels": [{"charges": "+1/-1", "above_valence_band_eV": 0.43, "below_conduction_band_eV": 0.33}], "formation_energy_with_fermi_level_at_valence_band_top_eV": {"+1": 0.91, "0": 1.4, "-1": 1.77}, "formation_energy_with_fermi_level_in_mid_gap_eV": 1.29, "growth_for_these_energies": {"favours_the_defect": "most", "chemical_potentials_from_elements_at_0_K_eV": {"I": -1.06, "Te": -0.01}, "in_equilibrium_with": ["elemental As", "I₂ gas at 1000 K and 1 bar"]}}, "ground_state": {"method": "r²SCAN+rVV10", "program": "our DFT code", "energy_above_hull_meV_per_atom": 0, "magnetic_order": "none"}, "notes_on_the_results": {"notes": ["Charges from +1 to −1 were calculated, in a supercell of 50 atoms whose images lie 10.0 Å apart. There, at one mean-value k-point, away from Γ, VASP relaxed 26 defect structures with PBEsol, and then, with r²SCAN+rVV10, the best at each charge that the defect held. A relaxation stops, often at its first step in the second functional, once it is predicted to gain under 4 meV more in the first or 8 meV in the second, and that gain is counted. One that runs out of steps may have up to 50 meV left. The size correction (after Kumagai and Oba) uses a static permittivity of 21 to 137 by axis. Each of three sites of Te had its own search through the charges. The numbers here are for the site Te2, on which the defect costs least in r²SCAN+rVV10, to within 0.05 eV, at a charge of −1.", "Aligned by the mean electrostatic potential, HSE06's valence-band top lies 0.13 eV below r²SCAN+rVV10's, and its conduction-band bottom 0.11 eV above r²SCAN+rVV10's, whose gap is 0.52 eV with the supercell's settings. These values leave out spin–orbit coupling, which narrows the ground state's gap by 0.14 eV. Unless it is said below, a deep level stays put while those edges move, so its depth changes by that edge's shift.", "With r²SCAN+rVV10, VASP also relaxed the states that are stable or nearly so in a larger supercell, of 100 atoms whose images lie 14.6 Å apart, and corrected them likewise. That changed their energies by +0.15 eV at +1, −0.03 eV at 0 and −0.05 eV at −1. The results include those changes, while the structures, the relaxation that follows a capture and any other state's energy are the first cell's. Counting from the valence-band top, the first cell alone gave (+1/−1) at 0.54 eV. A still larger cell might move (+1/−1) and the formation energy by up to as much again, either way.", "The level (+1/−1) takes more than one electron at once, but there the charge 0 lies 0.06 eV higher, so near that a negative U isn't shown.", "At a charge of +1, it has 3 As at 2.72 to 3.22 Å, where Te had 3 As at 2.64 to 2.94 Å. At a charge of −1, it has 5 As at 3.05 to 3.58 Å, where Te had 5 As at 2.64 to 3.29 Å, and one As atom has moved 0.9 Å away from the defect's site.", "At a charge of 0 the defect can capture an electron from the conduction-band bottom, which frees 0.39 eV. Its luminescence isn't settled, since with the atoms held the charge of −1 didn't stay on the defect, so these numbers are only for information. The atoms then move, by 7.6 amu^½ Å in mass-weighted distance, and give 0.28 eV to phonons, so the emission peaks at 0.10 eV. Of that relaxation, 0.04 eV is the correction for the cell's size, mostly for the ions' polarisation beyond it. The motion and its forces are only those within the cell. By the forces that set off that motion, the phonons' mean energy is 10 meV, and so the Huang–Rhys factor is 27. That makes the band 0.13 eV wide at half its height in the cold, and 0.29 eV at 300 K. The two states' parabolas cross 0.01 eV up, which is the classical barrier to capture without light. Any error in HSE06's gap passes into these energies. This capture is at the level (0/−1), 0.37 eV above the valence-band top and 0.39 eV below the conduction-band bottom. That isn't among the levels above, since the state at a charge of 0 misses being stable by 0.06 eV where it comes nearest. In that state, with one unpaired electron and 52% of the atoms' spin on one As and one Te, it has 5 As at 3.11 to 3.45 Å, where Te had 5 As at 2.64 to 3.29 Å, and one As atom has moved 0.7 Å away from the defect's site.", "The levels on the other sites are only for information, and are from r²SCAN+rVV10's energies in the first supercell, counted from HSE06's valence-band top. On Te3 it costs 0.17 eV less in mid-gap, and has (+1/0) shallow, under 0.01 eV from the conduction-band bottom by a hydrogen-like model. On Te1 it costs 0.20 eV less in mid-gap, and has (+1/0) shallow, under 0.01 eV from the conduction-band bottom by a hydrogen-like model, though that isn't settled. On Te1 the levels aren't settled, since at a charge of −1 the whole cell rearranged. Started from the same rearrangement, the perfect supercell gains nothing that matters in PBEsol, so the rearrangement is the defect's own, and reaches too far for this cell. So a lower state on another site may have been missed."]}, "run_times": {"this_property": ["Our DFT code, r²SCAN single point, 2 runs (10 atoms): 6 s (40 k-points) and 16 s (120 k-points) on 4 vCPUs.", "Our DFT code, r²SCAN single point with band energies, 2 runs (10 atoms, 96 k-points): 3 s (bands at 26 k-points) and 3 s (bands at 141 k-points) on one H100 GPU.", "Our DFT code, r²SCAN single point with band energies, 2 runs (10 atoms, 96 k-points): 7 s (bands at 86 k-points) and 7 s (bands at 70 k-points) on 16 vCPUs (AMD EPYC).", "Our DFT code, r²SCAN single point with band energies (10 atoms, 81 k-points, bands at 4 k-points): 10 s on 4 vCPUs (Intel Xeon 6975P-C).", "Our DFT code, HSE06 single point with band energies (10 atoms, 60 k-points, bands at 12 k-points): 4.5 min on 16 vCPUs (AMD EPYC).", "Our DFT code, r²SCAN DFPT Γ-point phonons, permittivity and Born charges with their ground state (10 atoms, 120 k-points, 1,120-point k-mesh for the density and further k-points of its own for the field's response): 12 s on one H100 GPU.", "pydefect, finite-size charge corrections, 27 runs: 2 to 4 s each on 4 vCPUs, summing to 73 s.", "Its runs, timed or not, include those on the perfect crystal, and any on an element, but not those behind its hull of competing phases."]}}